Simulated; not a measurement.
{"material": "amorphous Ge₃₀Ga₇Te₆₃", "family": "selector and phase-change alloys", "design": {"base": "Te", "second": "Ge", "second_percent": 30, "third": "Ga", "third_percent": 7, "fourth": null, "fourth_percent": 0}, "nominal_atomic_percent": {"Ga": 7.0, "Ge": 30.0, "Te": 63.0}, "method": "One cell of this glass, which learned potentials quenched from the melt and DFT then relaxed. One cell's values scatter about the glass's. The melts were cooled under a load, which was chosen to bring six trial glasses near their measured densities. So fast a quench leaves more disorder than a real glass has, and the composition may really crystallise or unmix. VASP then calculated the cells in r²SCAN+rVV10 at one k-point, without spin. A cell counts as relaxed if no force is over 0.15 eV/Å. A learned potential proposes how the ions follow a strain or a field, and directions in which it slides are pinned. That can leave one cell's modulus a fifth too high. The moduli are Voigt's averages, an upper bound. Neighbours are counted within 0.4 Å of the sum of their covalent radii but not across four-membered rings, and their means are over the atoms. The mean bond length averages each kind of bond's median. The formation energy is from the elements' crystals and molecules, whose runs had their own cutoff and k-meshes, with no correction. The electrons' responses are plain r²SCAN's. The spectrum is of independent electrons on a finer mesh, with the empty bands raised by HSE06's shift. Tauc's line is fitted where α is 100,000 to 400,000 per cm. The index is at 1550 nm, from that spectrum alone. The index leaves out the defects' absorption, below the Tauc gap or under 0.25 eV in r²SCAN. A nearly gapless cell's index can be a fifth from the others'.", "check_against_measurements": {"summary": "Against measurements on chalcogenide films and glasses, this method's mean error, and its root-mean-square error in a change, were: density 3% low and 4% (32 cases, and 1 with no value); Young's modulus 14% low and 20% (32 cases); index 7% high and 11% (18 cases); dielectric constant κ 4% high and 24% (8 cases, and 2 with no value); Tauc gap 22% low and 29% (27 cases). Over amorphous materials of all sorts, they were 1% high and 2% for 50 bond lengths, and 1% high and 13% for 53 coordination numbers. Between like materials the Tauc gap did no better than predicting no change. There were too few cases to judge dielectric constant κ. No formation energy or thermal conductivity was compared.", "properties": {"density": {"bar": "met", "least_change_taken_as_resolved": "10%"}, "Young's modulus": {"bar": "missed, with an error in a change of 20%, against a bar of 13% and 44% for predicting no change", "least_change_taken_as_resolved": "22%"}, "refractive index": {"bar": "missed, with an error in a change of 11%, against a bar of 3.5% and 22% for predicting no change", "least_change_taken_as_resolved": "13%"}, "mean bond length": {"bar": "missed, with an error in a change of 2.7% among films, against a bar of 2% and 22% for predicting no change", "least_change_taken_as_resolved": "4%"}, "mean coordination number": {"bar": "missed, with an error in a change of 13% (15% among films), against a bar of 10% and 69% for predicting no change", "least_change_taken_as_resolved": "17%"}}, "failed": {"Tauc gap, between like materials": "an error in a change of 29%, against a bar of 9% and 24% for predicting no change"}}, "atoms_in_the_cell": {"Ga": 6, "Ge": 30, "Te": 62}, "density_g_per_cm3": 5.332, "youngs_modulus_gpa": 23.729, "mean_coordination": 2.776, "mean_bond_length_angstrom": 2.655, "formation_energy_ev_per_atom": -0.019, "bulk_modulus_gpa": 17.167, "shear_modulus_gpa": 9.345, "failures": [], "structure_from_the_learned_potential": {"cubic_cell_side_angstrom": 14.78, "positions_angstrom": {"Ga": [[3.457, 10.802, 7.723], [2.586, 9.752, 0.204], [3.463, 9.729, 11.183], [7.442, 4.684, 12.09], [6.487, 5.44, 8.112], [5.664, 7.798, 14.054]], "Ge": [[9.595, 6.632, 10.033], [1.552, 12.392, 5.364], [1.822, 1.854, 9.762], [12.532, 13.093, 12.399], [4.339, 1.285, 12.891], [8.908, 7.512, 6.224], [7.387, 2.808, 5.245], [8.226, 14.333, 6.393], [11.545, 13.188, 7.997], [14.259, 10.905, 5.23], [14.534, 4.758, 1.143], [1.689, 6.381, 1.582], [14.444, 1.387, 10.852], [2.127, 3.219, 3.041], [4.65, 13.766, 6.144], [8.035, 0.796, 12.295], [14.388, 1.496, 13.313], [9.459, 6.837, 14.519], [14.469, 12.974, 0.95], [13.978, 3.411, 7.729], [1.435, 12.869, 12.156], [11.641, 8.706, 7.572], [6.076, 10.463, 2.213], [6.716, 13.726, 0.487], [11.775, 13.56, 4.594], [10.791, 2.369, 4.91], [8.003, 10.361, 0.718], [7.091, 7.483, 4.481], [11.266, 5.081, 14.184], [4.302, 4.833, 5.596]], "Te": [[0.169, 8.433, 4.757], [9.027, 5.193, 7.489], [14.556, 2.439, 2.344], [13.124, 10.906, 7.673], [9.056, 12.7, 1.087], [9.518, 8.53, 1.744], [12.145, 0.356, 13.975], [12.598, 11.508, 3.267], [1.238, 1.838, 7.246], [7.093, 9.786, 13.099], [4.508, 8.414, 1.613], [11.28, 7.843, 5.183], [1.745, 8.847, 7.877], [3.679, 1.334, 3.872], [13.943, 8.384, 2.072], [9.774, 1.493, 7.2], [6.306, 2.453, 11.22], [14.739, 5.923, 7.915], [6.451, 1.528, 0.898], [10.199, 12.283, 11.592], [6.502, 13.493, 12.662], [5.301, 10.39, 9.479], [3.406, 14.755, 10.633], [5.178, 7.168, 6.475], [1.282, 14.419, 3.769], [1.416, 7.628, 13.873], [1.275, 10.997, 1.998], [2.816, 4.185, 10.144], [9.969, 4.309, 11.661], [3.654, 11.354, 13.245], [7.069, 10.177, 4.588], [14.014, 4.116, 13.396], [2.801, 3.58, 12.88], [12.574, 2.808, 9.818], [5.582, 3.923, 3.539], [6.67, 6.643, 10.475], [3.772, 7.244, 12.257], [7.089, 0.272, 4.233], [9.243, 3.925, 3.555], [13.938, 11.284, 13.592], [6.997, 5.593, 14.561], [12.618, 4.047, 5.641], [6.52, 13.396, 8.083], [8.917, 1.878, 14.542], [4.784, 12.693, 1.883], [12.409, 5.94, 2.14], [13.349, 14.443, 6.413], [3.893, 11.131, 5.115], [9.949, 8.479, 12.489], [9.78, 0.01, 10.515], [1.803, 5.061, 4.928], [1.523, 14.718, 14.272], [3.349, 4.278, 0.975], [13.952, 13.689, 10.246], [9.845, 12.331, 5.892], [5.006, 3.309, 7.598], [2.211, 13.158, 7.793], [9.171, 9.267, 8.26], [11.103, 0.646, 2.994], [12.5, 7.227, 13.066], [12.618, 7.047, 9.381], [0.989, 9.767, 10.377]]}}, "structure_relaxed_by_dft": {"cubic_cell_side_angstrom": 14.847, "positions_angstrom": {"Ga": [[3.464, 10.853, 7.707], [2.622, 9.816, 0.151], [3.476, 9.73, 11.183], [7.477, 4.748, 12.19], [6.478, 5.454, 8.235], [5.734, 7.839, 14.134]], "Ge": [[9.578, 6.689, 10.055], [1.539, 12.431, 5.404], [1.761, 1.951, 9.775], [12.682, 13.071, 12.392], [4.432, 1.395, 12.894], [8.864, 7.551, 6.265], [7.451, 2.847, 5.343], [8.25, 14.373, 6.465], [11.597, 13.234, 8.046], [14.283, 10.97, 5.226], [14.591, 4.796, 1.203], [1.761, 6.399, 1.602], [14.494, 1.371, 10.868], [2.145, 3.208, 3.117], [4.711, 13.809, 6.109], [8.186, 0.805, 12.312], [14.506, 1.449, 13.356], [9.572, 6.823, 14.676], [14.596, 13.046, 0.929], [13.969, 3.455, 7.739], [1.546, 13.022, 12.234], [11.596, 8.783, 7.607], [6.114, 10.544, 2.197], [6.806, 13.822, 0.489], [11.825, 13.611, 4.632], [10.795, 2.371, 4.921], [8.069, 10.423, 0.746], [7.006, 7.511, 4.528], [11.344, 4.968, 14.188], [4.368, 4.822, 5.696]], "Te": [[0.032, 8.482, 4.698], [9.004, 5.228, 7.549], [14.603, 2.489, 2.467], [13.174, 10.928, 7.7], [9.133, 12.756, 1.127], [9.518, 8.555, 1.819], [12.275, 0.246, 13.992], [12.605, 11.548, 3.279], [1.222, 1.982, 7.231], [7.21, 9.81, 13.173], [4.539, 8.489, 1.594], [11.244, 7.922, 5.203], [1.744, 8.911, 7.861], [3.597, 1.22, 3.967], [13.915, 8.41, 2.034], [9.817, 1.473, 7.243], [6.423, 2.504, 11.261], [14.638, 6.0, 7.892], [6.621, 1.559, 0.906], [10.311, 12.271, 11.646], [6.636, 13.583, 12.719], [5.31, 10.33, 9.445], [3.424, 0.125, 10.68], [5.187, 7.183, 6.598], [1.183, 14.443, 3.747], [1.496, 7.649, 13.924], [1.339, 11.07, 1.964], [2.387, 4.38, 10.227], [10.007, 4.398, 11.681], [3.727, 11.401, 13.234], [7.06, 10.231, 4.604], [14.176, 4.08, 13.497], [2.892, 3.638, 12.87], [12.607, 2.794, 9.838], [5.657, 3.954, 3.639], [6.672, 6.714, 10.583], [3.85, 7.251, 12.316], [7.071, 0.257, 4.324], [9.285, 3.961, 3.553], [14.138, 11.323, 13.643], [7.064, 5.63, 14.664], [12.543, 4.103, 5.709], [6.505, 13.482, 8.139], [9.072, 1.881, 14.588], [4.82, 12.779, 1.837], [12.438, 5.974, 2.19], [13.419, 14.488, 6.455], [3.853, 11.142, 5.069], [10.006, 8.457, 12.597], [9.879, 14.727, 10.481], [1.904, 5.142, 4.948], [1.633, 14.805, 14.393], [3.332, 4.229, 1.038], [14.047, 13.723, 10.222], [9.881, 12.373, 5.903], [5.104, 3.283, 7.678], [2.275, 13.249, 7.803], [9.119, 9.369, 8.272], [11.109, 0.617, 3.024], [12.551, 7.168, 13.135], [12.558, 7.077, 9.428], [0.994, 9.74, 10.39]]}}, "run_times": ["melt and quench on a learned NEP in LAMMPS, and an anneal on PET-MAD-S 1.6, 6 runs (98 to 102 atoms): 800 to 1,573 s each on 4 vCPUs (AMD EPYC, Intel Xeon).", "r²SCAN+rVV10 relaxation in VASP, 6 runs (98 to 102 atoms): 665 to 1,863 s each on 16 vCPUs (AMD EPYC, Intel Xeon).", "r²SCAN response to a field in VASP (98 atoms): 4,571 s on 16 vCPUs (AMD EPYC).", "r²SCAN+rVV10 force constants in VASP (98 atoms): 687 s on 16 vCPUs (Intel Xeon).", "r²SCAN+rVV10 elastic constants in VASP, 6 runs (98 to 102 atoms): 804 to 1,192 s each on 16 vCPUs (AMD EPYC, Intel Xeon).", "HSE06 levels in VASP, 4 runs (98 to 102 atoms): 220 to 359 s each on 16 vCPUs (AMD EPYC).", "r²SCAN optical spectrum in VASP, 4 runs (98 to 102 atoms): 571 to 780 s each on 16 vCPUs (AMD EPYC, Intel Xeon).", "r²SCAN response to a field in VASP, with no result, 3 runs: 58 to 108 s each on 16 vCPUs (AMD EPYC, Intel Xeon)."]}